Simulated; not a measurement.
{"formula": "Ag4ZnAl", "space_group": "Cmmm", "property": "optical response and colour of a metal", "method": {"name": "r²SCAN", "program": "dft", "known_error": "In our tests on 21 metals, its reflectance near 633 nm missed the measured one by 4 percentage points in the median, but by 19 to 28 in copper, TiN and AuAl₂, and in an earlier test by 38 in VN."}, "notes": ["The spectrum is that of independent particles, without local fields or spin–orbit coupling. The free electrons' damping isn't calculated, but taken as 0.1 eV. The transitions between bands are smeared by 0.1 eV, and their lifetimes, which would smooth peaks and dips, are left out.", "A reflectance is a flat surface's at normal incidence, and the colour is that of its mirror reflection in daylight. They and ε are means over polarisations. The film is free-standing and has that mean ε, and the sunlight is AM1.5G. The sphere is far smaller than the wavelength, and a value for a range is a mean over photon energy. The dip is the lowest clear local minimum from 390 to 750 nm, and its place is only rough.", "r²SCAN puts the filled d bands of Ag too high, so any transitions from them begin too low, in a true metal by some tenths of an eV.", "The lowest plasmon is taken as the first energy at which ε₁ rises through zero with an ε₂ under 2, or under 5 if that zero is sharp."], "values": {"unscreened_plasma_energy_of_free_electrons_eV": 8.31, "least_unscreened_plasma_energy_over_polarisations_eV": 7.61, "polarisation_of_plasmon_and_onset": "along c", "lowest_plasmon_eV": null, "interband_onset_eV": null, "reflectance_percent": {"450 nm": 54, "550 nm": 63, "633 nm": 82, "650 nm": 84}, "permittivity_at_633_nm": {"ε1": -13, "ε2": 5.2}, "dip_in_reflectance": {"wavelength_nm": 510, "reflectance_percent": 52}, "interband_ε2": {"0.5 eV": 57, "0.75 eV": 28, "1 eV": 20, "1.25 eV": 12, "1.5 eV": 6.0, "2 eV": 4.4, "3 eV": 10, "5 eV": 3.4}, "plasmonic_quality_−ε1/ε2_at_633_nm": 2.5, "colour_CIELAB": {"L*": 85, "a*": 11, "b*": 10, "C*": 15}, "sunlight_absorbed_by_an_opaque_piece_percent": 20, "daylight_through_a_10_nm_film_percent": 46, "width_of_hyperbolic_range_eV": 0.0, "absorption_of_a_small_sphere_in_water_um2_per_um3": {"400 to 700 nm": 24, "700 to 1350 nm": 1.3}, "mean_interband_ε2_from_800_to_2500_nm": 22}, "structure": {"cell": {"a": 4.479, "b": 9.696, "c": 4.48}, "sites": [["Ag", "4i", 0, 0.3435, 0], ["Ag", "4j", 0, 0.1575, 0.5], ["Zn", "2a", 0, 0, 0], ["Al", "2c", 0.5, 0, 0.5]], "relaxed_in": "r²SCAN", "starting_structure": "a calculated one from the Alexandria database"}, "ground_state": {"method": "r²SCAN", "program": "dft", "energy_above_hull_meV_per_atom": 21, "magnetic_order": "none"}, "notes_on_the_results": {"notes": ["The free electrons' plasma energy is 8.31 eV (8.6 along a, 7.6 along b and 8.7 along c). The plasmon is given for light polarised along c, where the crystal conducts best. That polarisation's ε₁ first rises through zero at 6.82 eV, but with an ε₂ of 2.4 that is too damped to count as a plasmon. With such a loss a zero counts only if its width is under a fifth of its energy, and this one's width is 5.48 eV. That polarisation has no plasmon up to 21 eV.", "Up to 8 eV, the mean ε₂ of the transitions between bands has a local peak of 10 at 2.8 eV. For light polarised along c, the ε₂ of the transitions between bands is already over 1 at 0.3 eV, the lowest energy that is looked at, so no onset is given.", "At 633 nm, by axis, ε is −11 + 5.4i along a, −17 + 4.6i along b and −11 + 5.7i along c. Depending on the polarisation, it reflects 79% along a, 89% along b and 79% along c, a contrast of 10 points.", "Between 0.5 and 5 eV, a small sphere of it in water absorbs with its most prominent peak at 2.34 eV, where its cross-section for each volume is 34 μm² per μm³ and ε is −5.5 + 4.5i for the polarisation that absorbs most. By 5 eV that cross-section has risen further, to 139. The sphere's plasmon needs ε₁ near −3.5 and a small ε₂.", "From 6.83 eV to 7.28 eV, ε₁ is negative for one polarisation and positive for another. But to count as hyperbolic it has to be larger in size than ε₂ in both, and no such range is 0.05 eV wide. Within that stretch it comes nearest at 7.14 eV, where ε is 0.22 + 2.4i along a, −0.19 + 2.2i along b and 0.19 + 2.4i along c."]}, "run_times": {"this_property": ["r²SCAN single point with independent-particle optics (6 atoms, 640 k-points, 320-point k-mesh for the optics, 77 bands, k·p interpolation between the k-points): 51 s on 4 vCPUs (AMD EPYC)."]}}